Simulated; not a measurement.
{"formula": "YRh2In", "space_group": "P4/mmm", "property": "orbital make-up of the electronic states", "method": {"name": "r²SCAN, with Löwdin's projections of the states", "program": "our DFT code", "known_error": "In our tests on 61 crystals, our DFT code and VASP agreed within 0.05 eV on a centre and 1 point on a share nine times in ten, but another choice of orbitals often changes a share by 10 to 60% of itself, and typically moves a centre by 0.1 eV, or by 0.3 for an early metal's d and 0.7 for a metal's p."}, "notes": ["Our DFT code projects the states on free atoms' orbitals, made orthogonal by Löwdin's method, and our own script averages over energy, so counts and shares are approximate.", "A shell's centre is the mean energy of the middle 80% of its filled states, over all its element's atoms, and its marks are the means around their 10% and 90% points. Its count includes its share of the bonds, so a formally empty shell has one too.", "Energies are from the Fermi level, and states are counted down to −12 eV, or −17 for Y 4d, In 5s and In 5p. A shell may have gaps between its marks, so its centre is a mean and needn't be a level. Weight in a distant band can pull a mark far out, and the centre too.", "Densities of states are of both spins, and are converged to about 5%, except beside narrow peaks and in dips. Those at the Fermi level are averaged over about 0.1 eV, so beside a steep edge they take in its tail.", "The rest of the states lies in shells that aren't named, such as most elements' outer s, or in no orbital, as between the atoms. Most metals' empty p shells aren't projected on, so their neighbours' counts and shares take in part of that weight.", "The d shell of Y is wide enough to take in part of the neighbours' states, so its weight in the filled states and at the Fermi level can be too high.", "These states are calculated without spin–orbit coupling, which would split In 5p."], "values": {"filled_shells": {"Y 4d": {"electrons_per_atom": 2.0, "centre_eV": -3.09, "lower_mark_eV": -5.5, "upper_mark_eV": -1.2}, "Rh 4d": {"electrons_per_atom": 8.5, "centre_eV": -2.51, "lower_mark_eV": -3.9, "upper_mark_eV": -1.3}, "In 5s": {"electrons_per_atom": 1.0, "centre_eV": -6.73, "lower_mark_eV": -7.9, "upper_mark_eV": -4.0}, "In 5p": {"electrons_per_atom": 2.1, "centre_eV": -3.19, "lower_mark_eV": -5.3, "upper_mark_eV": -0.9}}, "states_at_the_fermi_level_per_eV_per_atom": 0.15, "mean_states_per_eV_per_atom_in_ranges_from_the_fermi_level": {"−1.5 to 0 eV": 0.54, "−0.3 to 0 eV": 0.13, "0 to 0.3 eV": 0.19, "0 to 1.5 eV": 0.49}, "shares_at_the_fermi_level_percent": {"Rh 4d": 39, "In 5p": 29, "Y 4d": 10, "In 5s": 10, "the rest": 11}, "states_at_the_fermi_level_per_eV_per_atom_of_its_element": {"Y 4d": 0.061, "Rh 4d": 0.12, "In 5s": 0.06, "In 5p": 0.18}}, "structure": {"cell": {"a": 4.498, "c": 3.531}, "sites": [["Y", "1a", 0, 0, 0], ["Rh", "2e", 0, 0.5, 0.5], ["In", "1c", 0.5, 0.5, 0]], "relaxed_in": "r²SCAN", "starting_structure": "a calculated one from the Open Quantum Materials Database"}, "ground_state": {"method": "r²SCAN", "program": "our DFT code", "energy_above_hull_meV_per_atom": 0, "magnetic_order": "none"}, "notes_on_the_results": {"notes": ["Within 1.5 eV of the Fermi level the density of states, per eV and atom and averaged over about 0.1 eV, is highest (1.74) at the lower end of that range. Within 1.5 eV of the Fermi level it is lowest (0.13) at −0.15 eV."]}, "run_times": {"this_property": ["Our DFT code, r²SCAN single point with density of states (4 atoms, 640 k-points, 4,275-point k-mesh for the density of states): 21 s on 4 vCPUs (AMD EPYC)."]}}